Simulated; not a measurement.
{"formula": "TiMn3Ga2C2", "space_group": "P3m1", "property": "magnetic ground state among collinear orders", "method": {"name": "r²SCAN", "program": "dft", "known_error": "On metals of V to Ni other than oxides and halides in our tests, it told rightly whether a magnet has a net moment or is an antiferromagnet in 82 of 96, made strong magnets' net moments 14% too large on average, and gave moments to 13 of 22 that have no magnetic order. Its competing phases and elements may have used any of our builds. Put on one zero, their energies agreed within 0.13 meV per atom in nine of ten, but about one magnetic run in fifty ended in another state."}, "notes": ["The moments are spins alone, and a site's is that within a sphere whose radius is about 0.4 of its atom's shortest bond.", "A label such as Mn1 counts that element's sites, in the structure's order.", "Moments that are too large can reverse the polarisation's sign, as they do in iron.", "In our tests r²SCAN made most magnetic metals' net moments too large, a few by over half. A weak moment can be several times too large, and even a large one may not be real."], "caution": "Some of these results are doubtful; see the notes after them.", "values": {"magnetic_order": "ferrimagnetic", "kind_of_order_is_decided_in_this_method": true, "net_moment_μB_per_formula_unit": 3.08, "magnetisation_T": 0.38, "site_moments_μB": {"Ti": 0.15, "Mn1": 2.46, "Mn2": 2.43, "Mn3": -2.01, "Ga2": -0.06, "C1": -0.29, "C2": 0.11}, "spin_polarisation_at_fermi_level_percent": -22, "list_of_orders": [{"order": "the ground state's order (spins opposed in none of the Mn1–Mn2 pairs at 2.70 Å, all of the Mn2–Mn3 pairs at 4.08 Å and all of the Mn1–Mn3 pairs at 6.70 Å)", "energy_meV_per_magnetic_atom": -21}, {"order": "spins opposed in none of the Mn1–Mn2 pairs at 2.70 Å, all of the Mn2–Mn3 pairs at 4.08 Å and none of the Mn1–Mn3 pairs at 6.70 Å", "energy_meV_per_magnetic_atom": -16.8}, {"order": "spins opposed in none of the Mn1–Mn2 pairs at 2.70 Å, none of the Mn2–Mn3 pairs at 4.08 Å and all of the Mn1–Mn3 pairs at 6.70 Å", "energy_meV_per_magnetic_atom": -7.1}, {"order": "parallel spins", "energy_meV_per_magnetic_atom": 0}, {"order": "spins opposed in all of the Mn1–Mn2 pairs at 2.70 Å, all of the Mn2–Mn3 pairs at 4.08 Å and all of the Mn1–Mn3 pairs at 6.70 Å", "energy_meV_per_magnetic_atom": 51}]}, "structure": {"cell": {"a": 2.932, "c": 12.696}, "sites": [["Ti", "1a", 0, 0, 0], ["Mn", "1a", 0, 0, 0.3339], ["Mn", "1b", "1/3", "2/3", 0.4995], ["Mn", "1b", "1/3", "2/3", 0.8242], ["Ga", "1a", 0, 0, 0.6619], ["Ga", "1b", "1/3", "2/3", 0.1713], ["C", "1c", "2/3", "1/3", 0.4167], ["C", "1c", "2/3", "1/3", 0.8998]], "relaxed_in": "r²SCAN", "starting_structure": "a calculated one from the Open Quantum Materials Database"}, "ground_state": {"method": "r²SCAN", "program": "dft", "energy_above_hull_meV_per_atom": 78}, "notes_on_the_results": {"notes": ["By their coarse meshes of k-points, the list's energies can be several meV off.", "The polarisation is averaged over about 0.1 eV, and is negative since it favours the minority spin.", "Spins are parallel out to 3.99 Å, and opposed in all of the Mn2–Mn3 pairs at 4.12 Å and in none of the Mn1–Mn2 pairs at 4.95 Å.", "This is the lowest state found from 22 collinear starts. The list's distances and energies, per Mn, are from rougher runs with fewer k-points, on the structure relaxed from parallel spins. With the two compared states relaxed and with the full k-points, this state lies 23 meV per Mn below parallel spins. The list leaves out further states, from +54 up."]}}